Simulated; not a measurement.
{"formula": "CrRh6Zn", "space_group": "P4/mmm", "property": "magnetic ground state among collinear orders", "method": {"name": "r²SCAN", "program": "dft", "known_error": "On metals of V to Ni other than oxides and halides in our tests, it told rightly whether a magnet has a net moment or is an antiferromagnet in 82 of 96, made strong magnets' net moments 14% too large on average, and gave moments to 13 of 22 that have no magnetic order. Its competing phases and elements may have used any of our builds. Put on one zero, their energies agreed within 0.13 meV per atom in nine of ten, but about one magnetic run in fifty ended in another state."}, "notes": ["The moments are spins alone, and a site's is that within a sphere whose radius is about 0.4 of its atom's shortest bond.", "r²SCAN puts the magnetic metals Cr, Fe and Co too low in energy beside many of their compounds, so one that has been made can seem unstable, most of all where that element is among its competing phases.", "Plain r²SCAN's moments in the antiferromagnetic metals that we tested were about right where the measured ones are large, but 1 to 2 μB too high where those are about 2 μB or less. Plain r²SCAN also gives moments, small or large, to many metals that have no magnetic order."], "caution": "Some of these results are doubtful; see the notes after them.", "values": {"magnetic_order": "antiferromagnetic", "kind_of_order_is_decided_in_this_method": true, "net_moment_μB_per_formula_unit": 0.0, "site_moments_μB": {"Cr": [2.52, -2.52]}, "list_of_orders": [{"order": "the ground state's order (spins opposed in all of the Cr–Cr pairs at 3.78 Å and all at 7.58 Å)", "energy_meV_per_magnetic_atom": -12.1}, {"order": "spins opposed in none of the Cr–Cr pairs at 3.78 Å and all at 7.58 Å", "energy_meV_per_magnetic_atom": -6.1}, {"order": "spins opposed in all of the Cr–Cr pairs at 3.78 Å and none at 7.58 Å", "energy_meV_per_magnetic_atom": -2.5}, {"order": "parallel spins", "energy_meV_per_magnetic_atom": 0}]}, "structure": {"cell": {"a": 3.783, "c": 7.587}, "sites": [["Cr", "1a", 0, 0, 0], ["Rh", "1c", 0.5, 0.5, 0], ["Rh", "1d", 0.5, 0.5, 0.5], ["Rh", "4i", 0, 0.5, 0.2458], ["Zn", "1b", 0, 0, 0.5]], "relaxed_in": "r²SCAN", "starting_structure": "a calculated one from the Alexandria database"}, "ground_state": {"method": "r²SCAN", "program": "dft", "energy_above_hull_meV_per_atom": 34}, "notes_on_the_results": {"notes": ["By their coarse meshes of k-points, the list's energies can be several meV off.", "Spins are opposed in all of the Cr–Cr pairs at 3.78 Å and in none at 5.35 Å. The spins form alternating (111) layers, 2.5 Å apart.", "This is the lowest state found from seven collinear starts. The list's distances and energies, per Cr, are from rougher runs with fewer k-points, on the structure relaxed from parallel spins. With the two compared states relaxed and with the full k-points, this state lies 12.9 meV per Cr below parallel spins. The list leaves out further states, from +117 up."]}}